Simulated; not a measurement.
{"formula": "Sr4Ir2Ga3", "space_group": "C2/m", "property": "electric field gradients and quadrupole couplings", "method": {"name": "r²SCAN", "program": "dft", "known_error": "These runs use's own PAW data, which differ from the ground state's."}, "notes": ["The gradients are for atoms at rest. Vzz is the tensor's principal value of largest size. A coupling is the size of eQVzz/h, for the isotope's tabulated quadrupole moment Q (Stone, IAEA, INDC(NDS)-0833, 2021). A site's number counts its element's sites in the structure's order.", "Spin–orbit coupling is left out, which can move the gradients at and beside Ir. In our tests it moved some heavy elements' by next to nothing, and Bi's in Bi₂Se₃ by over half."], "caution": "Some of these results are doubtful; see the notes after them.", "structure": {"cell": {"a": 16.695, "b": 4.043, "c": 7.517, "beta": 108.89}, "sites": [["Sr", "4i", 0.2286, 0, 0.1878], ["Sr", "4i", 0.4231, 0, 0.6134], ["Ir", "4i", 0.4158, 0, 0.0541], ["Ga", "2a", 0, 0, 0], ["Ga", "4i", 0.0998, 0, 0.7583]], "relaxed_in": "r²SCAN", "starting_structure": "a calculated one from the Alexandria database"}, "values": {"sites": {"Sr1": {"Vzz_1e21_V_per_m2": -4.32, "asymmetry": 0.86, "isotope": "87Sr", "quadrupole_coupling_size_MHz": 31.9, "highest_NQR_line_MHz": 4.98}, "Sr2": {"Vzz_1e21_V_per_m2": -6.06, "asymmetry": 0.26, "isotope": "87Sr", "quadrupole_coupling_size_MHz": 44.7, "highest_NQR_line_MHz": 7.4}, "Ir": {"Vzz_1e21_V_per_m2": -17.6, "asymmetry": 0.98, "isotope": "191Ir", "quadrupole_coupling_size_MHz": 347, "highest_NQR_line_MHz": 200}, "Ga1": {"Vzz_1e21_V_per_m2": 12.2, "asymmetry": 0.66, "isotope": "69Ga", "quadrupole_coupling_size_MHz": 50.6, "highest_NQR_line_MHz": 27.0}, "Ga2": {"Vzz_1e21_V_per_m2": 8.84, "asymmetry": 0.58, "isotope": "69Ga", "quadrupole_coupling_size_MHz": 36.6, "highest_NQR_line_MHz": 19.3}}}, "ground_state": {"method": "r²SCAN", "program": "dft", "energy_above_hull_meV_per_atom": 58, "magnetic_order": "none"}, "notes_on_the_results": {"notes": ["By Löwdin's projections in the DFT code, Ir's d orbitals hold 8.16 electrons, and dxy + dx²−y² − (dxz + dyz)/2 − dz² is +0.07, with z along the axis of Vzz. These counts move charge from anions to cations, so they compare only between sites with like neighbours, and to about 0.03 electron. A positive imbalance makes Vzz more positive, but uneven p orbitals, which aren't counted, often outweigh it.", "The gradient at Ir is less sure than the known error says.", "At Sr1, Sr2, Ga1 and Ga2, a coarser mesh of k-points may change the gradient by up to a quarter, or by 0.04 × 10²¹ V/m² where it is small.", "Where the asymmetry is near 1, Vzz's sign and axis say little."]}, "run_times": {"this_property": ["r²SCAN single point with electric field gradients (9 atoms, 1,760 k-points): 44 s on 16 vCPUs (Intel Xeon).", "r²SCAN single point with electric field gradients on a coarser k-mesh as a check (9 atoms, 972 k-points): 2.2 min on 4 vCPUs (Intel Xeon).", "r²SCAN single point (9 atoms, 432 k-points): 14 s on 16 vCPUs (AMD EPYC).", "Together these used 24 vCPU-minutes."]}}